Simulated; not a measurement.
{"formula": "CaGeSeO6", "space_group": "P312", "property": "second-order optical susceptibility", "method": {"name": "r²SCAN perturbation theory to third order, for the electrons at low frequency with the ions held", "program": "The DFT code, with our own scripts for the figures over directions", "known_error": "In our tests on 17 crystals with gaps over 1.5 eV in r²SCAN, a main entry was typically 15% from the one measured with infrared light and at worst 3 times it, in NaNO₂, and small entries were far rougher."}, "notes": ["The response has local fields but no excitons, and keeps r²SCAN's own gap, which is about 3.6 eV on its k-mesh, though a mesh can miss the band edges.", "d is half of χ⁽²⁾, in Voigt's notation with x along a and z along c. Symmetry, and Kleinman's at low frequency, gives the entries that aren't listed, and all change sign in the inverted crystal.", "A powder's d is Kurtz and Perry's root mean square over orientations, which ignores phase matching. The largest d is a size, without its sign.", "Miller's ratio is the powder's d over the cube of the mean linear susceptibility.", "A direction in square brackets is a lattice vector's.", "The remaining notes are on the crystal's structure and ground state.", "The gap in r²SCAN is typically 20 to 30% too narrow, by our tests."], "values": {"powder_d_pm_per_V": 0.87, "largest_d_with_pump_and_harmonic_polarised_alike_pm_per_V": 1.26, "light_polarised_for_that_d": "along [1 −1 0]", "d_pm_per_V": {"d22": -1.26}, "refractive_indices_for_light_polarised": {"across c": 1.9, "along c": 1.726}, "miller_ratio_pm_per_V": 0.063}, "structure": {"cell": {"a": 4.871, "c": 5.08}, "sites": [["Ca", "1a", 0, 0, 0], ["Ge", "1d", "1/3", "2/3", 0.5], ["Se", "1f", "2/3", "1/3", 0.5], ["O", "6l", 0.3824, 0.0131, 0.7028]], "relaxed_in": "r²SCAN", "starting_structure": "a calculated one from the Open Quantum Materials Database"}, "ground_state": {"method": "r²SCAN", "program": "dft", "energy_above_hull_meV_per_atom": 84, "magnetic_order": "none"}, "run_times": {"this_property": ["r²SCAN DFPT Raman tensors and χ⁽²⁾ with their ground state (9 atoms, 48 k-points, 4×4×4 k-mesh for the density and further k-points of its own for the field's response): 37 s on 16 vCPUs (Intel Xeon)."]}}